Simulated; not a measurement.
{"formula": "MoPd3", "space_group": "R-3m", "property": "electric field gradients and quadrupole couplings", "method": {"name": "r²SCAN", "program": "our DFT code", "known_error": "In our tests on 74 crystals, 83 quadrupole couplings of various elements lay typically 10% from the measured ones, and within 25% four times in five, though small ones can be far off."}, "notes": ["The gradients are for atoms at rest. Vzz is the tensor's principal value of largest size. A coupling is the size of eQVzz/h, for the isotope's tabulated quadrupole moment Q (Stone, IAEA, INDC(NDS)-0833, 2021). A site's number counts its element's sites in the structure's order."], "caution": "Some of these results are doubtful; see the notes after them.", "values": {"sites": {"Mo": {"Vzz_1e21_V_per_m2": 1.15, "asymmetry": 0.0, "Vzz_axis": "along c", "isotope": "95Mo", "quadrupole_coupling_size_MHz": 0.614, "highest_NQR_line_MHz": 0.184}, "Pd1": {"Vzz_1e21_V_per_m2": 0.61, "asymmetry": 0.0, "isotope": "105Pd", "quadrupole_coupling_size_MHz": 9.66, "highest_NQR_line_MHz": 2.9}, "Pd2": {"Vzz_1e21_V_per_m2": 7.24, "asymmetry": 0.0, "isotope": "105Pd", "quadrupole_coupling_size_MHz": 116, "highest_NQR_line_MHz": 34.7}}}, "structure": {"cell": {"a": 2.765, "c": 27.141}, "sites": [["Mo", "3a", 0, 0, 0], ["Pd", "3b", 0, 0, 0.5], ["Pd", "6c", 0, 0, 0.252]], "relaxed_in": "r²SCAN", "starting_structure": "a calculated one from the Materials Project"}, "ground_state": {"method": "r²SCAN", "program": "our DFT code", "energy_above_hull_meV_per_atom": 54, "magnetic_order": "none"}, "notes_on_the_results": {"notes": ["By Löwdin's projections, Mo's d orbitals hold 5.18 electrons, and dxy + dx²−y² − (dxz + dyz)/2 − dz² is +0.25, with z along the axis of Vzz. These counts move charge from anions to cations, so they compare only between sites with like neighbours, and to about 0.03 electron. A positive imbalance makes Vzz more positive, but uneven p orbitals, which aren't counted, often outweigh it.", "The gradient at Pd1 and Pd2 is what is left of large parts that cancel. In our repeats of gradients over 0.3 × 10²¹ V/m² that passed our other checks, our DFT code's and VASP's sizes differed by over a quarter at 3 of 36 sites of Pd and 12 of 55 of Pt.", "At Pd1 and Pd2, a coarser mesh of k-points may change the gradient by up to a quarter, or by 0.04 × 10²¹ V/m² where it is small.", "The remaining notes are on the crystal's structure and ground state.", "Another structure of this formula, one built by analogy with a form of MoNi₃, in space group Pmmn, lies 14 meV per atom below the crystal."]}, "run_times": {"this_property": ["Our DFT code, r²SCAN single point with electric field gradients (4 atoms, 16,000 k-points): 16 s on 16 vCPUs (AMD EPYC).", "Our DFT code, r²SCAN single point with electric field gradients (4 atoms, 6,912 k-points): 42 s on 4 vCPUs (AMD EPYC).", "Our DFT code, r²SCAN single point (4 atoms, 3,456 k-points): 23 s on 4 vCPUs (AMD EPYC).", "Together these used 8.6 vCPU-minutes."]}}